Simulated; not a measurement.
{"formula": "V4C2P", "space_group": "Cmcm", "property": "relaxed structure and formation energy", "method": {"name": "r²SCAN", "program": "dft", "known_error": "On alloys and other crystals with few anions or none in our tests, it missed measured formation enthalpies by 0.05 eV per atom and volumes by 1.5% on average. Its competing phases and elements may have used any of our builds. Put on one zero, their energies agreed within 0.13 meV per atom in nine of ten, but about one magnetic run in fifty ended in another state."}, "notes": ["A learned potential took the relaxation's first steps, and DFT finished it. No distortion of lower symmetry was looked for, except any that an order of spins or orbitals brings, so the crystal may be unstable against one.", "The hull is built from a list of measured and predicted phases of these elements, in the same method. Most of those were relaxed by a learned potential and then loosely by DFT, which in a few left the potential's cell as it was.", "In our tests the cohesive energies of 22 transition metals missed by 0.4 eV per atom on average, and a compound carries its elements' errors in proportion.", "The states at the Fermi level are averaged over about 0.1 eV.", "A label such as V1 counts that element's sites, in the structure's order.", "The formation energy is relative to bcc V, graphite and black P (measured enthalpies usually start from red P or else from white P, which lies higher).", "Our list of phases has no other structure of this formula, so none was compared."], "values": {"formation_energy_eV_per_atom": -0.725, "energy_above_hull_meV_per_atom": 37, "cohesive_energy_eV_per_atom": 6.05, "band_gap_eV": 0.0, "states_at_fermi_level_per_eV_per_atom": 0.62, "unenhanced_sommerfeld_coefficient_mJ_per_K2_per_mol_of_atoms": 1.46, "density_g_per_cm3": 5.76, "volume_Å3_per_atom": 10.66, "magnetic_order": "none", "dimensions_of_bonding": 3, "is_polar": false, "nearest_neighbours_Å": {"V–C": 1.99, "V–P": 2.32}, "neighbours": {"V1": "4 C at 2.11 Å, 2 P at 2.73 Å and 12 V at 2.79 to 3.06 Å [VC₄P₂ octahedron, angles 87 to 93°]", "V2": "2 C at 2.00 Å (143° apart), 2 P at 2.32 Å and 12 V at 2.80 to 3.27 Å [1 more P at 3.10 Å]", "V3": "3 C (1 at 1.99 and 2 at 2.04 Å), 2 P at 2.40 Å and 11 V at 2.72 to 3.27 Å", "C": "6 V at 1.99 to 2.11 Å", "P": "8 V (2 at 2.32, 4 at 2.40 and 2 at 2.73 Å)"}, "lowest_mixture_of_other_formulas": [{"formula": "V6C5", "space_group": "P3_112", "share_of_atoms": 0.524, "formation_energy_eV_per_atom": -0.662, "structure_is_from": "the Materials Project"}, {"formula": "V18C2P9", "space_group": "Pmma", "share_of_atoms": 0.276, "formation_energy_eV_per_atom": -0.889, "structure_is_from": "the Materials Project"}, {"formula": "V4CP2", "space_group": "P-62m", "share_of_atoms": 0.2, "formation_energy_eV_per_atom": -0.853, "structure_is_from": "the Materials Project"}], "energy_above_that_mixture_meV_per_atom": 37}, "structure": {"cell": {"a": 3.063, "b": 9.691, "c": 10.055}, "sites": [["V", "4a", 0, 0, 0], ["V", "4c", 0, 0.4304, 0.25], ["V", "8f", 0, 0.2643, 0.6109], ["C", "8f", 0, 0.3648, 0.0616], ["P", "4c", 0, 0.1102, 0.25]], "relaxed_in": "r²SCAN", "before_relaxation": {"source": "a calculated one from the Alexandria database", "space_group": "Cmcm", "cell": {"a": 3.071, "b": 9.743, "c": 10.128}, "sites": [["V", "4a", 0, 0, 0], ["V", "4c", 0, 0.432, 0.25], ["V", "8f", 0, 0.2641, 0.6108], ["C", "8f", 0, 0.3653, 0.0618], ["P", "4c", 0, 0.1115, 0.25]]}}, "notes_on_the_results": {"notes": ["Through its 4 C and 2 P, V1 shares edges with 12 V, and corners with 10 V (V–C/P–V 134 to 177°). Through its 2 C and 2 P, V2 shares edges with 6 V, and corners with 12 V (V–C/P–V 83 to 169°). Through its 3 C and 2 P, V3 shares edges with 9 V, and corners with 11 V (V–C/P–V 88 to 177°).", "No lower state came from starting with parallel or opposed spins."]}, "run_times": {"relaxation_and_ground_state": ["The learned potential PET-OMat, first guess at the structure, which DFT may not use (14 atoms): 8 s on 4 vCPUs (AMD EPYC).", "r²SCAN single point, 11 runs (14 atoms): from 11 s (240 k-points, light settings) to 35 s (216 k-points, spin-polarised, light settings) on 4 vCPUs (AMD EPYC), summing to 4.2 min.", "r²SCAN single point, 7 runs: from 10 s (14 atoms, 640 k-points) to 39 s (28 atoms, 120 k-points, spin-polarised, light settings) on 16 vCPUs (AMD EPYC), summing to 2.6 min.", "r²SCAN relaxation (14 atoms, 240 k-points, 5 steps): 11 s on 16 vCPUs (AMD EPYC).", "r²SCAN single point with band energies (14 atoms, 324 k-points, bands at 274 k-points): 14 s on 16 vCPUs (AMD EPYC).", "Together these used 65 vCPU-minutes."]}}